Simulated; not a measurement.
{"series": "Responses to fields and strains: HfO2 with n Ti on cation sites, in a cell of 32 formula units, as a (111) film at 0% strain", "what_changes": "the number n", "about": "These values are gathered from the members' own records, and the series may have further members that aren't given here. A pair of members is compared in the methods that have both. The methods disagree on it if two put it in opposite orders, each by more than any stated margin, and it's otherwise too close to tell if one is within that margin. Signs are counted likewise. A percentage is null where the mean size is within the margin. Agreement between methods doesn't show that they're right.", "quantities": [{"quantity": "the polar phase's static permittivity normal to the film", "methods_and_checks": ["DFT, for one domain at 0 K, from structures that the learned potential PET-MAD proposed. Each functional has its own relaxations. Against measurements, the static permittivity of stress-free cells in r²SCAN+rVV10 had errors of −31 to +145% (8 values) in HfO2 and its alloys and −11 to +27% (6 values) in ZrO2 and its alloys."], "members": [{"member": "n = 0 (Hf32O64)", "r²SCAN+rVV10": 21.0, "r²SCAN": 21.7, "PBEsol": 22.3, "LDA": 21.2}, {"member": "n = 2 (Hf30Ti2O64)", "r²SCAN+rVV10": 22.8, "r²SCAN": 23.7, "PBEsol": 24.2, "LDA": 22.8}, {"member": "n = 4 (Hf28Ti4O64)", "r²SCAN+rVV10": 24.9, "r²SCAN": 25.9, "PBEsol": 26.4, "LDA": 24.5}], "agreement": {"margin": 0.2, "all methods": {"on_each_member's_sign": {"agree": 3, "disagree": 0}, "on_each_pair's_order": {"agree": 3, "disagree": 0}}, "r²SCAN against r²SCAN+rVV10": {"on_each_member's_sign": {"agree": 3, "disagree": 0}, "on_each_pair's_order": {"agree": 3, "disagree": 0}, "mean_difference": 0.867, "mean_absolute_difference_as_percent_of_the_mean_size": 3.8, "mean_absolute_difference_in_changes_between_members_as_percent_of_their_mean_size": 7.7}, "PBEsol against r²SCAN+rVV10": {"on_each_member's_sign": {"agree": 3, "disagree": 0}, "on_each_pair's_order": {"agree": 3, "disagree": 0}, "mean_difference": 1.4, "mean_absolute_difference_as_percent_of_the_mean_size": 6.1, "mean_absolute_difference_in_changes_between_members_as_percent_of_their_mean_size": 5.1}, "LDA against r²SCAN+rVV10": {"on_each_member's_sign": {"agree": 3, "disagree": 0}, "on_each_pair's_order": {"agree": 3, "disagree": 0}, "mean_difference": -0.0667, "mean_absolute_difference_as_percent_of_the_mean_size": 0.9, "mean_absolute_difference_in_changes_between_members_as_percent_of_their_mean_size": 15.4}}}, {"quantity": "the polar phase's e33, in C/m²", "methods_and_checks": ["DFT, for one domain at 0 K, from structures that the learned potential PET-MAD proposed. Each functional has its own relaxations. Signs are for an axis along the polarisation, as counted from the fluorite structure. This quantity wasn't checked against measurements in HfO2 or ZrO2."], "members": [{"member": "n = 0 (Hf32O64)", "r²SCAN+rVV10": -1.4, "r²SCAN": -1.28, "PBEsol": -1.34, "LDA": -1.47}, {"member": "n = 2 (Hf30Ti2O64)", "r²SCAN+rVV10": -1.59, "r²SCAN": -1.64, "PBEsol": -1.51, "LDA": -1.54}, {"member": "n = 4 (Hf28Ti4O64)", "r²SCAN+rVV10": -1.88, "r²SCAN": -2.15, "PBEsol": -1.79, "LDA": -1.6}], "agreement": {"margin": 0.015, "all methods": {"on_each_member's_sign": {"agree": 3, "disagree": 0}, "on_each_pair's_order": {"agree": 3, "disagree": 0}}, "r²SCAN against r²SCAN+rVV10": {"on_each_member's_sign": {"agree": 3, "disagree": 0}, "on_each_pair's_order": {"agree": 3, "disagree": 0}, "mean_difference": -0.0667, "mean_absolute_difference_as_percent_of_the_mean_size": 9.0, "mean_absolute_difference_in_changes_between_members_as_percent_of_their_mean_size": 81.2}, "PBEsol against r²SCAN+rVV10": {"on_each_member's_sign": {"agree": 3, "disagree": 0}, "on_each_pair's_order": {"agree": 3, "disagree": 0}, "mean_difference": 0.0767, "mean_absolute_difference_as_percent_of_the_mean_size": 4.7, "mean_absolute_difference_in_changes_between_members_as_percent_of_their_mean_size": 6.3}, "LDA against r²SCAN+rVV10": {"on_each_member's_sign": {"agree": 3, "disagree": 0}, "on_each_pair's_order": {"agree": 3, "disagree": 0}, "mean_difference": 0.0867, "mean_absolute_difference_as_percent_of_the_mean_size": 8.2, "mean_absolute_difference_in_changes_between_members_as_percent_of_their_mean_size": 72.9}}}, {"quantity": "the polar phase's d33 with its plane clamped, in pm/V", "methods_and_checks": ["DFT, for one domain at 0 K, from structures that the learned potential PET-MAD proposed. Each functional has its own relaxations. Signs are for an axis along the polarisation, as counted from the fluorite structure. This quantity wasn't checked against measurements in HfO2 or ZrO2."], "members": [{"member": "n = 0 (Hf32O64)", "r²SCAN+rVV10": -1.78, "r²SCAN": -1.98, "PBEsol": -1.74, "LDA": -1.45}, {"member": "n = 2 (Hf30Ti2O64)", "r²SCAN+rVV10": -1.44, "r²SCAN": -1.92, "PBEsol": -1.27, "LDA": -0.94}, {"member": "n = 4 (Hf28Ti4O64)", "r²SCAN+rVV10": -2.86, "r²SCAN": -4.26, "PBEsol": -2.75, "LDA": -1.49}], "agreement": {"margin": 0.05, "all methods": {"on_each_member's_sign": {"agree": 3, "disagree": 0}, "on_each_pair's_order": {"agree": 2, "disagree": 0, "too_close_to_tell": 1}}, "r²SCAN against r²SCAN+rVV10": {"on_each_member's_sign": {"agree": 3, "disagree": 0}, "on_each_pair's_order": {"agree": 3, "disagree": 0}, "mean_difference": -0.693, "mean_absolute_difference_as_percent_of_the_mean_size": 34.2, "mean_absolute_difference_in_changes_between_members_as_percent_of_their_mean_size": 84.5}, "PBEsol against r²SCAN+rVV10": {"on_each_member's_sign": {"agree": 3, "disagree": 0}, "on_each_pair's_order": {"agree": 3, "disagree": 0}, "mean_difference": 0.107, "mean_absolute_difference_as_percent_of_the_mean_size": 5.3, "mean_absolute_difference_in_changes_between_members_as_percent_of_their_mean_size": 9.2}, "LDA against r²SCAN+rVV10": {"on_each_member's_sign": {"agree": 3, "disagree": 0}, "on_each_pair's_order": {"agree": 2, "disagree": 0, "too_close_to_tell": 1}, "mean_difference": 0.733, "mean_absolute_difference_as_percent_of_the_mean_size": 36.2, "mean_absolute_difference_in_changes_between_members_as_percent_of_their_mean_size": 73.2}}}, {"quantity": "the tetragonal phase's static permittivity normal to the film, with its fourfold axis at about 55° to the film's normal", "methods_and_checks": ["DFT, for one domain at 0 K, from structures that the learned potential PET-MAD proposed. Each functional has its own relaxations. Against measurements, the static permittivity of stress-free cells in r²SCAN+rVV10 had errors of −31 to +145% (8 values) in HfO2 and its alloys and −11 to +27% (6 values) in ZrO2 and its alloys."], "members": [{"member": "n = 0 (Hf32O64)", "r²SCAN+rVV10": 99.1, "r²SCAN": 168.5, "PBEsol": 103.1, "LDA": 62.5}, {"member": "n = 2 (Hf30Ti2O64)", "note": "In every method the tetragonal cell has distorted with the cell's own period, and only 60 to 67% of the Hf and Zr that could have eight bonds keep them. That can halve its permittivity.", "r²SCAN+rVV10": 41.5, "r²SCAN": 41.1, "PBEsol": 42.8, "LDA": 40.5}, {"member": "n = 4 (Hf28Ti4O64)", "note": "In every method the tetragonal cell has distorted with the cell's own period, and only 32 to 43% of the Hf and Zr that could have eight bonds keep them. That can halve its permittivity.", "r²SCAN+rVV10": 30.6, "r²SCAN": 31.4, "PBEsol": 32.4, "LDA": 31.1}], "agreement": {"margin": 0.6, "all methods": {"on_each_member's_sign": {"agree": 3, "disagree": 0}, "on_each_pair's_order": {"agree": 3, "disagree": 0}}, "r²SCAN against r²SCAN+rVV10": {"on_each_member's_sign": {"agree": 3, "disagree": 0}, "on_each_pair's_order": {"agree": 3, "disagree": 0}, "mean_difference": 23.3, "mean_absolute_difference_as_percent_of_the_mean_size": 41.2, "mean_absolute_difference_in_changes_between_members_as_percent_of_their_mean_size": 101.9}, "PBEsol against r²SCAN+rVV10": {"on_each_member's_sign": {"agree": 3, "disagree": 0}, "on_each_pair's_order": {"agree": 3, "disagree": 0}, "mean_difference": 2.37, "mean_absolute_difference_as_percent_of_the_mean_size": 4.1, "mean_absolute_difference_in_changes_between_members_as_percent_of_their_mean_size": 3.9}, "LDA against r²SCAN+rVV10": {"on_each_member's_sign": {"agree": 3, "disagree": 0}, "on_each_pair's_order": {"agree": 3, "disagree": 0}, "mean_difference": -12.4, "mean_absolute_difference_as_percent_of_the_mean_size": 22.3, "mean_absolute_difference_in_changes_between_members_as_percent_of_their_mean_size": 54.2}}}, {"quantity": "the monoclinic phase's static permittivity normal to the film, with its long axis (when stress-free) at about 55° to the film's normal, its twofold axis at about 55° to the film's normal and the normal within its acute angle", "methods_and_checks": ["DFT, for one domain at 0 K, from structures that the learned potential PET-MAD proposed. Each functional has its own relaxations. Against measurements, the static permittivity of stress-free cells in r²SCAN+rVV10 had errors of −31 to +145% (8 values) in HfO2 and its alloys and −11 to +27% (6 values) in ZrO2 and its alloys."], "members": [{"member": "n = 0 (Hf32O64)", "note": "In r²SCAN+rVV10, r²SCAN and LDA the monoclinic cell lies 25 to 27% of the way from the pure phase to the tetragonal phase, so its permittivity can be far from an undistorted one's.", "r²SCAN+rVV10": 20.1, "r²SCAN": 20.7, "PBEsol": 20.8, "LDA": 19.6}, {"member": "n = 2 (Hf30Ti2O64)", "note": "In r²SCAN+rVV10 and r²SCAN the monoclinic cell lies 25% of the way from the pure phase to the polar phase, so its permittivity can be far from an undistorted one's.", "r²SCAN+rVV10": 20.9, "r²SCAN": 21.4, "PBEsol": 21.8, "LDA": 20.7}, {"member": "n = 4 (Hf28Ti4O64)", "note": "In r²SCAN+rVV10 and r²SCAN the monoclinic cell lies 27% of the way from the pure phase to the polar phase, so its permittivity can be far from an undistorted one's.", "r²SCAN+rVV10": 24.7, "r²SCAN": 25.6, "PBEsol": 26.2, "LDA": 25.0}], "agreement": {"margin": 0.2, "all methods": {"on_each_member's_sign": {"agree": 3, "disagree": 0}, "on_each_pair's_order": {"agree": 3, "disagree": 0}}, "r²SCAN against r²SCAN+rVV10": {"on_each_member's_sign": {"agree": 3, "disagree": 0}, "on_each_pair's_order": {"agree": 3, "disagree": 0}, "mean_difference": 0.667, "mean_absolute_difference_as_percent_of_the_mean_size": 3.0, "mean_absolute_difference_in_changes_between_members_as_percent_of_their_mean_size": 8.7}, "PBEsol against r²SCAN+rVV10": {"on_each_member's_sign": {"agree": 3, "disagree": 0}, "on_each_pair's_order": {"agree": 3, "disagree": 0}, "mean_difference": 1.03, "mean_absolute_difference_as_percent_of_the_mean_size": 4.7, "mean_absolute_difference_in_changes_between_members_as_percent_of_their_mean_size": 17.4}, "LDA against r²SCAN+rVV10": {"on_each_member's_sign": {"agree": 3, "disagree": 0}, "on_each_pair's_order": {"agree": 3, "disagree": 0}, "mean_difference": -0.133, "mean_absolute_difference_as_percent_of_the_mean_size": 1.5, "mean_absolute_difference_in_changes_between_members_as_percent_of_their_mean_size": 17.4}}}]}